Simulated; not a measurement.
{"formula": "Pr2O3", "space_group": "P-3m1", "property": "large polarons", "method": {"name": "r²SCAN, by Fröhlich's model and Feynman's solution of it, from the band masses, the Born charges and the vibrations at Γ", "program": "our DFT code", "known_error": "In our tests on six simple semiconductors and halides, the electrons' coupling lay within 20% of the value that follows from measurements in five (listed by Devreese, arXiv:cond-mat/0004497) and was half of it in CuCl (whose measured phonon we took from memory), and holes, edges of d or f bands and compounds of Pb, Bi or Po weren't tested; none of those tests used our PAW files with 4f in the core."}, "notes": ["With 4f held in the core, the band edges are those of the other electrons, and the real crystal may have a 4f level between them.", "Masses are in electron masses, at the polar phonons' energy from each band edge, and α is the Fröhlich coupling. The model leaves out short-range forces, which can trap a carrier whatever its α.", "The remaining notes are on the crystal's structure and ground state.", "Pr is calculated as trivalent, with its 4f electrons held in the core, so their moment and levels are left out. Its PAW file is pslibrary's, regenerated with an added f projector that was set by agreement with VASP.", "Pr's filled 4f level can really lie above the anions' bands, and narrow the gap greatly.", "The gap in r²SCAN is usually too narrow, unless a real 4f level lies inside it."], "structure": {"cell": {"a": 3.895, "c": 6.086}, "sites": [["Pr", "2d", "1/3", "2/3", 0.2476], ["O", "1a", 0, 0, 0], ["O", "2d", "1/3", "2/3", 0.6453]], "relaxed_in": "r²SCAN", "starting_structure": "a calculated one from the Materials Project"}, "values": {"electron_frohlich_coupling": 2.37, "electron_polaron_binding_meV": 151, "electron_polaron_mass_m_e": 1.3, "hole_frohlich_coupling": 3.46, "hole_polaron_binding_meV": 225, "hole_polaron_mass_m_e": 4.8, "mean_longitudinal_polar_phonon_meV": 62}, "ground_state": {"method": "r²SCAN", "program": "our DFT code", "energy_above_hull_meV_per_atom": 0, "magnetic_order_without_4f_moments": "none"}, "notes_on_the_results": {"notes": ["ε∞ is 4.42 and ε₀ is 20.8, and 1/ε∞ − 1/ε₀, as a mean over directions, is 0.178. The longitudinal polar modes that screen most lie between 40 and 72 meV.", "Electrons, at K: the conductivity mass is 0.82, and α uses ⟨√m⟩² = 0.79. Summed over the polar modes, α is 2.37, and with a mean phonon of 62 meV the length √(ħ/2mω) is 8.8 Å. The polaron is bound by 151 meV, and its mass is 1.3.", "Holes, at Γ: the conductivity mass is 1.9, and α uses ⟨√m⟩² = 1.7. Summed over the polar modes, α is 3.46, and with a mean phonon of 62 meV the length √(ħ/2mω) is 6.0 Å. The polaron is bound by 225 meV, and its mass is 4.8. With the band's anisotropy, the coupling adds to the polaron's mass, to first order, as α = 4.18 would in a round band. By direction and band, the masses run from about 0.64 to 4.5 or more, so one mass stands for them only roughly. Many carriers would lie further from the edge than the band was followed, so the conductivity mass and the polaron's mass are rough. The band is no ellipsoid, and by a rough estimate its warping could change the polaron's mass by a tenth to a fifth. Another valley at L, 0.13 eV further from the gap, is left out.", "Each band within 0.12 eV of an edge is calculated out to 0.4 Å⁻¹ from it, and interpolated smoothly between the calculated directions. The conductivity mass is from the carriers' mean squared speed in those bands, by Boltzmann's weights. Their kT is set to two fifths of the phonons' energy, so that a parabolic band's current would be carried at that energy.", "For the coupling and the range of masses, a band is taken as a parabola in each direction, which understates α and the polaron's mass where it flattens further out. Where it doesn't reach the phonons' energy, the parabola is fitted where it comes nearest to that, and is rough. In the coupling, a split-off band counts by its Boltzmann factor at 300 K, or is left out if it's over 0.04 eV away and flat in some direction. A polaron's mass is the conductivity mass times the factor that Feynman's whole solution gives for the ellipsoid that best fits its band."]}, "run_times": {"this_property": ["Our DFT code, r²SCAN DFPT Γ-point phonons, permittivity and Born charges with their ground state (5 atoms, 144 k-points, 144-point k-mesh for the field's response in a reduced basis, 864-point k-mesh for the sum of the electric susceptibility): 2.1 min on 4 vCPUs (Intel Xeon).", "Our DFT code, r²SCAN single point with band energies, 5 runs (5 atoms, 144 k-points): from 5 s (bands at 39 k-points) to 7 s (bands at 70 k-points) on 4 vCPUs (Intel Xeon), summing to 30 s.", "Our DFT code, r²SCAN single point with band energies (5 atoms, 144 k-points, bands at 169 k-points): 11 s on 16 vCPUs (Intel Xeon).", "Together these used 13 vCPU-minutes."]}}